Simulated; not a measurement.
{"formula": "KIn4", "space_group": "I4/mmm", "property": "plasma frequency and Fermi velocity", "method": {"name": "r²SCAN", "program": "The DFT code and BoltzTraP2 26.3.1", "known_error": "In our tests on 28 metals, its plasma frequencies missed the measured ones by 13% in the median and were mostly too high, most of all in the magnets Fe and FeSn, at 1.7 and 2.6 times the measured."}, "notes": ["BoltzTraP2 interpolated the bands from 338 irreducible k-points. The sums over the Fermi surface are at 300 K, without spin–orbit coupling. The plasma frequency is Drude's, unscreened. All electrons are taken to have one mean free path λ, which isn't calculated. Correlations that make electrons heavier are left out."], "values": {"plasma_frequency_eV": 4.56, "rms_fermi_velocity_1e5_m_per_s": 9.78, "resistivity_times_mean_free_path_1e-16_ohm_m2": 24.2, "lowest_plasma_frequency_eV": 2.77, "highest_plasma_frequency_eV": 5.24, "resistivity_times_mean_free_path_along_best_axis_1e-16_ohm_m2": 18.7, "resistivity_times_mean_free_path_along_worst_axis_1e-16_ohm_m2": 60.1}, "structure": {"cell": {"a": 4.846, "c": 12.755}, "sites": [["K", "2a", 0, 0, 0], ["In", "4d", 0, 0.5, 0.25], ["In", "4e", 0, 0, 0.3879]], "relaxed_in": "r²SCAN", "starting_structure": "a calculated one from the Materials Project"}, "ground_state": {"method": "r²SCAN", "program": "dft", "energy_above_hull_meV_per_atom": 0, "magnetic_order": "none"}, "notes_on_the_results": {"notes": ["The plasma frequency is 5.24 eV in the ab plane and 2.77 along c, with a root mean square of 4.56.", "The resistivity times λ is 18.7 × 10⁻¹⁶ Ω m² in the ab plane and 60.1 along c, with a harmonic mean of 24.2."]}, "run_times": {"this_property": ["r²SCAN single point with band energies, 2 runs (5 atoms, 288 k-points): 7 s (bands at 60 k-points) and 10 s (bands at 153 k-points) on 4 vCPUs (AMD EPYC).", "r²SCAN single point with band energies, 3 runs (5 atoms, 288 k-points): from 8 s (bands at 320 k-points) to 10 s (bands at 338 k-points) on 16 vCPUs, summing to 27 s.", "BoltzTraP2, band interpolation and Boltzmann transport, 3 runs (5 atoms, 3 bands): from 7 s (60 irreducible k-points) to 9 s (153 irreducible k-points) on 4 vCPUs (Intel Xeon), summing to 23 s.", "Together these used 9.9 vCPU-minutes."]}}